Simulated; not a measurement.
{"formula": "La6PtP2Se3", "space_group": "C2/m", "property": "orbital make-up of the electronic states", "method": {"name": "r²SCAN+rVV10, with Löwdin's projections of the states", "program": "our DFT code", "known_error": "In our tests on 61 crystals, our DFT code and VASP agreed within 0.05 eV on a centre and 1 point on a share nine times in ten, but another choice of orbitals often changes a share by 10 to 60% of itself, and typically moves a centre by 0.1 eV, or by 0.3 for an early metal's d and 0.7 for a metal's p."}, "notes": ["Our DFT code projects the states on free atoms' orbitals, made orthogonal by Löwdin's method, and our own script averages over energy, so counts and shares are approximate.", "A shell's centre is the mean energy of the middle 80% of its filled states, over all its element's atoms, and its marks are the means around their 10% and 90% points. Its count includes its share of the bonds, so a formally empty shell has one too.", "Energies are from the Fermi level, and states are counted down to −12 eV, or −17 for La 5d, P 3p and Se 4p. A shell may have gaps between its marks, so its centre is a mean and needn't be a level. Weight in a distant band can pull a mark far out, and the centre too.", "Densities of states are of both spins, and are converged to about 5%, except beside narrow peaks and in dips. Those at the Fermi level are averaged over about 0.1 eV, so beside a steep edge they take in its tail.", "The rest of the states lies in shells that aren't named, such as most elements' outer s, or in no orbital, as between the atoms. Most metals' empty p shells aren't projected on, so their neighbours' counts and shares take in part of that weight.", "The d shell of La is wide enough to take in part of the neighbours' states, so its weight in the filled states and at the Fermi level can be too high.", "The f shell of La is empty in the free atom, so its count is mixed in from other states, and its weight in the filled states and at the Fermi level depends much on the projection.", "These states are calculated without spin–orbit coupling, which would split Pt 5d and Se 4p."], "caution": "The crystal's structure or ground state is in some doubt; see the notes after the results.", "values": {"filled_shells": {"La 5d": {"electrons_per_atom": 2.0, "centre_eV": -2.9, "lower_mark_eV": null, "upper_mark_eV": -0.3}, "La 4f": {"electrons_per_atom": 0.2, "centre_eV": -2.58, "lower_mark_eV": -4.3, "upper_mark_eV": -0.3}, "Pt 5d": {"electrons_per_atom": 8.9, "centre_eV": -3.63, "lower_mark_eV": -4.2, "upper_mark_eV": -3.2}, "P 3p": {"electrons_per_atom": 3.8, "centre_eV": -2.53, "lower_mark_eV": -3.4, "upper_mark_eV": -2.2}, "Se 4p": {"electrons_per_atom": 4.5, "centre_eV": -4.02, "lower_mark_eV": -4.7, "upper_mark_eV": -2.9}}, "states_at_the_fermi_level_per_eV_per_atom": 0.54, "mean_states_per_eV_per_atom_in_ranges_from_the_fermi_level": {"−1.5 to 0 eV": 0.22, "−0.3 to 0 eV": 0.52, "0 to 0.3 eV": 0.57, "0 to 1.5 eV": 0.74}, "shares_at_the_fermi_level_percent": {"La 5d": 73, "La 4f": 8, "Se 4p": 3, "P 3p": 2, "Pt 5d": 1, "the rest": 12}, "states_at_the_fermi_level_per_eV_per_atom_of_its_element": {"La 5d": 0.79, "La 4f": 0.088, "Pt 5d": 0.093, "P 3p": 0.071, "Se 4p": 0.069}}, "structure": {"cell": {"a": 18.811, "b": 4.237, "c": 8.666, "beta": 103.7}, "sites": [["La", "4i", 0.166, 0, 0.0939], ["La", "4i", 0.1702, 0, 0.5742], ["La", "4i", 0.4965, 0, 0.7593], ["Pt", "2a", 0, 0, 0], ["P", "4i", 0.3329, 0, 0.6655], ["Se", "2c", 0, 0, 0.5], ["Se", "4i", 0.3327, 0, 0.1676]], "relaxed_in": "r²SCAN+rVV10", "starting_structure": "a calculated one from the Alexandria database"}, "ground_state": {"method": "r²SCAN+rVV10", "program": "our DFT code", "energy_above_hull_meV_per_atom": 42, "magnetic_order": "ferromagnetic", "kind_of_order_is_decided_in_this_method": false}, "notes_on_the_results": {"notes": ["Part of La 5d lies far down, among the s bands, which pull its lower mark down to −7.6 eV, so that isn't given as a value.", "Within 1.5 eV of the Fermi level the density of states, per eV and atom and averaged over about 0.1 eV, is highest (1.22) at the upper end of that range. Unaveraged, it is under 0.002, as in a gap or a very light band, from about −1.93 to −0.93 eV.", "The remaining notes are on the crystal's structure and ground state.", "The magnetic order is undecided, since a rougher run with opposed spins, which are slight within the atomic spheres, ended near or below parallel spins and wasn't followed up. DFT often gives a metal weak moments that the real one lacks, so this one's may not be real."]}, "run_times": {"this_property": ["Our DFT code, r²SCAN+rVV10 single point with density of states (12 atoms, 405 k-points, 2,048-point k-mesh for the density of states, spin-polarised): 4.6 min on 16 vCPUs (AMD EPYC)."]}}